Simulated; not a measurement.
{"formula": "La2SnBr8", "space_group": "C2/m", "property": "Mössbauer parameters", "of": {"nucleus": "119Sn"}, "method": {"name": "r²SCAN+rVV10", "program": "dft", "known_error": "In our tests its isomer shifts missed 27 measured ones by 0.12 mm/s on average, and its splittings were typically a quarter off, and too large for tin(II)."}, "notes": ["The parameters are for atoms at rest. Velocities are for the γ ray of 23.87 keV. The splitting has the sign of eQVzz, for the excited level's tabulated quadrupole moment Q of −132 mb (Stone, IAEA, INDC(NDS)-0833, 2021).", "The isomer shift is against CaSnO₃ or SnO₂, from the density at the nucleus by a straight line that is fitted to the measured shifts of 27 sites. How well it ranks similar crystals hasn't been tested.", "Spin–orbit coupling is left out, which can move the gradients at and beside Sn. In our tests it moved some heavy elements' by next to nothing, and Bi's in Bi₂Se₃ by over half.", "The remaining notes are on the crystal's structure and ground state.", "The gap of a halide in r²SCAN+rVV10 is typically 25 to 35% too narrow, by our tests."], "structure": {"cell": {"a": 21.644, "b": 4.271, "c": 7.728, "beta": 90.85}, "sites": [["La", "4i", 0.3395, 0, 0.6716], ["Sn", "2a", 0, 0, 0], ["Br", "4i", 0.1084, 0, 0.5445], ["Br", "4i", 0.1385, 0, 0.0383], ["Br", "4i", 0.264, 0, 0.3126], ["Br", "4i", 0.4824, 0, 0.7404]], "relaxed_in": "r²SCAN+rVV10", "starting_structure": "a calculated one from the Alexandria database"}, "values": {"sites": {"Sn": {"isomer_shift_mm_per_s": 4.24, "quadrupole_splitting_mm_per_s": -0.51, "Vzz_1e21_V_per_m2": 6.13, "asymmetry": 0.17, "Vzz_axis": "at 77° to its shortest bond (to Br)"}}}, "ground_state": {"method": "r²SCAN+rVV10", "program": "dft", "energy_above_hull_meV_per_atom": 45, "magnetic_order": "none"}, "notes_on_the_results": {"notes": ["By Löwdin's projections, Sn's valence shell holds 1.97 s and 1.43 p electrons, of which the p orbital along the axis of Vzz holds 0.43 electrons, and the two across it 0.50 each on average. These counts move charge from anions to cations, so they compare only between sites with like neighbours, and to about 0.03 electron. In our tests an imbalance of under 0.2 electron followed the gradient poorly. In a few test crystals an s electron was worth about +3.6 mm/s of shift, and a p electron −0.4."]}, "run_times": {"this_property": ["r²SCAN+rVV10 single point with electric field gradients (11 atoms, 135 k-points): 8 s on 16 vCPUs (Intel Xeon).", "r²SCAN+rVV10 single point (11 atoms, 135 k-points): 10 s on 16 vCPUs (Intel Xeon).", "Together these used 4.8 vCPU-minutes."]}}